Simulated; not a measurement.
{"formula": "Ga2Te3", "space_group": "Cc", "property": "point defect", "of": {"defect": "Te vacancy", "site": ["Te", "4a", 0.1275, 0.4176, 0.3581]}, "method": {"name": "r²SCAN+rVV10 supercell at one k-point, searched from several starting structures in PBEsol, corrected for its size, and set against HSE06's band edges", "program": "VASP 6.6.1, with our DFT code for the band edges and the permittivity, and pydefect 0.10.1 for the correction", "known_error": "Seven anion vacancies' levels were 0.6 eV from measured ones on average; formation energies were 0.5 eV off for Schottky and Frenkel pairs, nearly all in halides, and a like calculation of neutral oxygen vacancies was 0.8 eV off."}, "notes": ["Charges from +2 to −2 were calculated, in a supercell of 50 atoms whose images lie 11.7 Å apart. There, at one mean-value k-point, away from Γ, VASP relaxed 14 defect structures with PBEsol, and then, with r²SCAN+rVV10, the best at each charge that the defect held. A relaxation stops, often at its first step in the second functional, once it is predicted to gain under 4 meV more in the first or 8 meV in the second, and that gain is counted. One that runs out of steps may have up to 50 meV left. The size correction (after Kumagai and Oba) uses a static permittivity of 12.0 to 15.3 by axis. Of three sites it is on the one that is lowest at a charge of +2, by 0.54 and 0.64 eV in PBEsol. Its other charges were started only there, and on another site its levels may differ.", "The remaining notes are on the crystal's structure and ground state.", "Without spin–orbit coupling, a narrow gap in r²SCAN+rVV10 of a compound of Sb, Te, Hg or Tl can be too wide as well as too narrow.", "With spin–orbit coupling a gap in r²SCAN+rVV10 is usually too narrow, so it needn't be nearer the real one than the gap without."], "caution": "Some of these results are doubtful; see the notes after them.", "values": {"host_band_gap_eV": 1.35, "stable_charges": [0, -1, -2], "transition_levels": [{"charges": "0/-1", "above_valence_band_eV": 0.91, "below_conduction_band_eV": 0.44}, {"charges": "-1/-2", "above_valence_band_eV": 0.96, "below_conduction_band_eV": 0.39}], "formation_energy_with_fermi_level_at_valence_band_top_eV": {"0": 1.19, "-1": 2.1, "-2": 3.06}, "formation_energy_with_fermi_level_in_mid_gap_eV": 1.19, "growth_for_these_energies": {"favours_the_defect": "most", "chemical_potentials_from_elements_at_0_K_eV": {"Te": -0.19}, "in_equilibrium_with": ["solid Ga₇Te₁₀ from the Materials Project"]}, "opposite_growth": {"chemical_potentials_from_elements_at_0_K_eV": {"Te": -0.05}, "in_equilibrium_with": ["solid Ga₂Te₅ from the Materials Project"], "adds_to_formation_energy_eV": 0.14}, "unpaired_electrons": {"0": 0, "-1": 1, "-2": 0}, "capture_of_a_carrier": {"charge_before": -1, "captures": "hole", "zero_phonon_line_eV": 0.91, "relaxation_energy_eV": 0.29, "mean_phonon_energy_meV": 12, "huang_rhys_factor": 23.8, "classical_barrier_to_nonradiative_capture_eV": 0.34, "emission_peak_if_radiative_eV": 0.62, "emission_width_at_300_K_eV": 0.29}}, "structure": {"cell": {"a": 7.231, "b": 12.634, "c": 7.21, "beta": 108.83}, "sites": [["Ga", "4a", 0, 0.0866, 0], ["Ga", "4a", 0.0283, 0.2497, 0.5032], ["Te", "4a", 0.1275, 0.4176, 0.3581], ["Te", "4a", 0.1384, 0.2637, 0.8915], ["Te", "4a", 0.1697, 0.0772, 0.3873]], "relaxed_in": "r²SCAN+rVV10", "starting_structure": "a calculated one from the Materials Project"}, "ground_state": {"method": "r²SCAN+rVV10", "program": "our DFT code", "energy_above_hull_meV_per_atom": 0, "magnetic_order": "none"}, "notes_on_the_results": {"notes": ["Aligned by the mean electrostatic potential, HSE06's valence-band top lies 0.21 eV below r²SCAN+rVV10's, and its conduction-band bottom 0.21 eV above r²SCAN+rVV10's, whose gap is 0.93 eV with the supercell's settings. These values leave out spin–orbit coupling, which narrows the ground state's gap by 0.16 eV. Unless it is said below, a deep level stays put while those edges move, so its depth changes by that edge's shift.", "At a charge of 0, its 2 nearest Ga (at first 2.56 Å away) move about 0.5 Å inwards. At a charge of −1, with one unpaired electron and 64% of the atoms' spin on two Ga and two Te, its 2 nearest Ga (at first 2.56 Å away) move about 0.6 Å inwards. At a charge of −2, its 2 nearest Ga (at first 2.56 Å away) move about 0.65 Å inwards.", "At a charge of −1 the defect can capture a hole from the valence-band top, which frees 0.91 eV. The atoms then move, by 6.7 amu^½ Å in mass-weighted distance, and give 0.29 eV to phonons, so the emission peaks at 0.62 eV. Of that relaxation, 0.04 eV is the correction for the cell's size, mostly for the ions' polarisation beyond it. The motion and its forces are only those within the cell. By the forces that set off that motion, the phonons' mean energy is 12 meV, and so the Huang–Rhys factor is 24. That makes the band 0.14 eV wide at half its height in the cold, and 0.29 eV at 300 K. The two states' parabolas cross 0.34 eV up, which is the classical barrier to capture without light. Any error in HSE06's gap passes into these energies. Stiff modes rule the phonons' mean energy, so the Huang–Rhys factor is a lower bound. In our tests in GaN, this method's emission peaks were 0.15 to 0.9 eV too low.", "The charge −1 is stable by only 0.02 eV, which is within this method's error, so it may not be stable at all."]}, "run_times": {"this_property": ["Our DFT code, r²SCAN single point, 2 runs (10 atoms): 14 s (36 k-points) and 27 s (5×5×5 k-mesh) on 4 vCPUs (AMD EPYC).", "Our DFT code, r²SCAN single point with band energies (10 atoms, 36 k-points, bands at 79 k-points): 18 s on 16 vCPUs (AMD EPYC).", "Our DFT code, r²SCAN single point with band energies, 3 runs (10 atoms): from 18 s (4×4×4 k-mesh, bands at 4 k-points) to 26 s (36 k-points, bands at 46 k-points) on 4 vCPUs (AMD EPYC), summing to 68 s.", "Our DFT code, HSE06 single point with band energies (10 atoms, 60 k-points, bands at 5 k-points): 5.0 min on 16 vCPUs (AMD EPYC).", "Our DFT code, r²SCAN DFPT Γ-point phonons, permittivity and Born charges with their ground state (10 atoms, 80 k-points, 6×6×6 k-mesh for the density and further k-points of its own for the field's response): 3.9 min on 16 vCPUs (AMD EPYC).", "pydefect, finite-size charge corrections, 14 runs: 2 to 3 s each on 4 vCPUs, summing to 29 s.", "Its runs, timed or not, include those on the perfect crystal, and any on an element, but not those behind its hull of competing phases."]}}